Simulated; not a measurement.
{"material": "amorphous Sc₀.₈Ta₀.₂O₁.₂₄N₀.₃₁ on Si₃Ge", "family": "amorphous insulators on silicon, germanium and other cubic channels", "design": {"channel": "Si3Ge", "host": "Sc", "guest": "Ta", "share": 0.2, "nitrogen": 0.2}, "what": "one cell of amorphous Sc₀.₈Ta₀.₂O₁.₂₄N₀.₃₁", "formula": "Sc32Ta8N12O50", "method": "Quenched from the melt with the learned potential PET-MAD, which also gave the vibrations, and relaxed with its cell in r²SCAN (our DFT code). The gap with vibrations is from one snapshot, so its difference from the gap at rest is noisy. A gap is at Γ. It passes over one filled level for every 20 anions, and up to as many empty ones that are spread over fewer than ten atoms. Our DFT code is version 0.2.0, and VASP is version 6.6.1, in our patched build r10. PET-MAD gives forces in two ways, as the gradient of its energy and by a quicker direct prediction, which needn't agree with it. This cell was quenched with the gradient, and the glasses in the method's own check against measurements with the direct forces. The optical permittivity is from r²SCAN in VASP.", "check_against_measurements": {"summary": "This method failed its check, against internal photoemission from one group on 12 channels and photoemission from seven groups on silicon. Between channels, a change in the insulator's conduction edge over the channel's valence edge was 0.68 eV off (root mean square), where 0.5 was allowed and predicting no change gives 0.70. A change of insulator was 0.69 eV off for electrons, against 0.64, and 0.87 for holes, against 0.92. Without silica, both were about twice as far off as predicting no change. Against internal photoemission, the conduction edges of insulators other than silica lay 0.5 eV too low on silicon, on average, and 0.5 eV too high on germanium. Barriers for holes were 0.7 eV too high on average, and Al₂O₃'s and HfO₂'s on silicon 0.9 to 2.3 eV too high. Nine of the alloy channels weren't compared, SiGe among them. The channel's gap, which the barrier for electrons subtracts, is unchecked, as are the density, the permittivity and the bonds.", "properties": {}}, "caveats": ["By our own rule, a cell is partly crystallised if its cations' strongest Bragg peak is over half a perfect crystal's. Glassy ones have 0.15 to 0.4 of it, and some lie between.", "The hybrid's gaps of these glasses can miss those of real films by about 2 eV either way. Silica's is 9.9 eV against a measured 8.9 (Afanas'ev and Stesmans, 2000)."], "quench_ps": 14.4, "partly_crystallised": false, "density_g_cm3": 4.955, "optical_permittivity_zz": 4.908, "gap_ev": {"r2scan": 3.531, "hse06": 4.501, "dielectric_dependent_pbe0": 4.865, "dielectric_dependent_pbe0_with_vibrations": 4.626}, "cations": {"Sc": {"anions_around": 5.938, "median_bond_angstrom": 2.127}, "Ta": {"anions_around": 5.625, "median_bond_angstrom": 1.979}}, "largest_force_left_ev_angstrom": 0.052, "structure_from_learned_potential": {"lattice_angstrom": [[10.9, 0.0, 0.0], [0.0, 10.9, 0.0], [0.0, 0.0, 10.9]], "sites_fractional": [["O", 0.823, 0.7859, 0.1306], ["Sc", 0.2805, 0.7629, 0.3417], ["Sc", 0.6929, 0.4514, 0.0639], ["Sc", 0.014, 0.6039, 0.458], ["O", 0.2168, 0.165, 0.0598], ["O", 0.7657, 0.3107, 0.625], ["O", 0.9121, 0.7235, 0.5541], ["Sc", 0.8897, 0.8645, 0.4319], ["Sc", 0.0204, 0.1018, 0.3789], ["Ta", 0.4077, 0.1696, 0.6369], ["O", 0.545, 0.029, 0.6153], ["N", 0.6135, 0.5249, 0.6483], ["Sc", 0.431, 0.3486, 0.9126], ["Sc", 0.8567, 0.3476, 0.451], ["O", 0.7664, 0.7031, 0.7303], ["O", 0.6357, 0.9513, 0.831], ["O", 0.0157, 0.4268, 0.3431], ["O", 0.3185, 0.9296, 0.4116], ["Sc", 0.2619, 0.8027, 0.0707], ["O", 0.2159, 0.8794, 0.9116], ["Sc", 0.8439, 0.3127, 0.7931], ["Sc", 0.7908, 0.6382, 0.2662], ["O", 0.5618, 0.7708, 0.593], ["O", 0.0, 0.9779, 0.0616], ["N", 0.713, 0.7794, 0.3739], ["Ta", 0.6595, 0.5904, 0.8079], ["O", 0.3225, 0.6639, 0.9478], ["Ta", 0.5892, 0.3614, 0.5637], ["O", 0.1758, 0.181, 0.3195], ["Sc", 0.7265, 0.6645, 0.5445], ["N", 0.0422, 0.9835, 0.5212], ["O", 0.0293, 0.3074, 0.7794], ["Sc", 0.4959, 0.6467, 0.0377], ["N", 0.4989, 0.291, 0.7148], ["O", 0.3438, 0.6694, 0.1839], ["N", 0.6575, 0.2661, 0.1151], ["O", 0.596, 0.5511, 0.187], ["Sc", 0.8772, 0.0955, 0.1276], ["O", 0.9417, 0.2477, 0.0205], ["O", 0.8168, 0.5346, 0.4348], ["N", 0.244, 0.2677, 0.6174], ["Ta", 0.113, 0.2571, 0.9507], ["Sc", 0.1638, 0.3344, 0.4421], ["O", 0.4194, 0.6733, 0.4117], ["Ta", 0.9954, 0.8203, 0.1741], ["O", 0.5427, 0.7182, 0.8471], ["Sc", 0.576, 0.1974, 0.3048], ["O", 0.1649, 0.716, 0.4736], ["O", 0.3612, 0.037, 0.7519], ["Sc", 0.7223, 0.0591, 0.7125], ["O", 0.486, 0.4621, 0.4671], ["N", 0.966, 0.7196, 0.3119], ["Sc", 0.4359, 0.6261, 0.586], ["N", 0.8658, 0.5027, 0.1294], ["O", 0.8057, 0.4729, 0.8599], ["O", 0.9952, 0.2319, 0.5083], ["O", 0.9006, 0.2278, 0.2691], ["N", 0.2427, 0.3641, 0.8807], ["O", 0.3566, 0.9574, 0.0966], ["Sc", 0.2171, 0.7096, 0.7954], ["O", 0.9027, 0.804, 0.8913], ["O", 0.0755, 0.7034, 0.0658], ["O", 0.5713, 0.8033, 0.0881], ["O", 0.4573, 0.1675, 0.9553], ["O", 0.2959, 0.5409, 0.6938], ["Sc", 0.2133, 0.5242, 0.0058], ["Sc", 0.4877, 0.8795, 0.7317], ["Sc", 0.3063, 0.0459, 0.9374], ["Sc", 0.0375, 0.9446, 0.8862], ["N", 0.7201, 0.0107, 0.0679], ["O", 0.6079, 0.0206, 0.327], ["Sc", 0.6069, 0.9117, 0.4797], ["Ta", 0.9682, 0.3735, 0.1791], ["O", 0.0828, 0.4642, 0.5721], ["Sc", 0.8997, 0.8417, 0.6996], ["O", 0.7124, 0.1993, 0.8558], ["Sc", 0.4346, 0.5319, 0.2967], ["O", 0.4813, 0.218, 0.4842], ["O", 0.0922, 0.569, 0.8591], ["Sc", 0.0419, 0.1222, 0.6618], ["Ta", 0.1826, 0.4087, 0.7093], ["O", 0.6818, 0.3136, 0.4093], ["Sc", 0.2839, 0.3043, 0.1862], ["N", 0.9068, 0.037, 0.7579], ["O", 0.7697, 0.9328, 0.5715], ["O", 0.1368, 0.1068, 0.849], ["O", 0.3744, 0.4293, 0.0799], ["O", 0.087, 0.8263, 0.7232], ["O", 0.2829, 0.4197, 0.33], ["Sc", 0.7124, 0.8333, 0.9576], ["O", 0.1662, 0.8754, 0.2235], ["O", 0.9123, 0.9757, 0.28], ["O", 0.334, 0.7834, 0.6709], ["Sc", 0.2989, 0.0351, 0.2562], ["Sc", 0.6722, 0.8881, 0.2126], ["Sc", 0.188, 0.8718, 0.5666], ["N", 0.1211, 0.3856, 0.0963], ["O", 0.5583, 0.4825, 0.9265], ["Ta", 0.6283, 0.1444, 0.9975], ["O", 0.7268, 0.6433, 0.976], ["O", 0.4118, 0.1811, 0.2355], ["Sc", 0.9218, 0.6244, 0.9547]]}, "structure_after_r2scan": {"lattice_angstrom": [[10.933, 0.029, 0.121], [0.029, 10.722, 0.022], [0.121, 0.022, 11.021]], "sites_fractional": [["O", 0.8242, 0.7795, 0.1335], ["Sc", 0.2743, 0.7629, 0.339], ["Sc", 0.6917, 0.4465, 0.0688], ["Sc", 0.0146, 0.6018, 0.4593], ["O", 0.216, 0.1641, 0.0602], ["O", 0.7597, 0.2897, 0.6206], ["O", 0.912, 0.7227, 0.556], ["Sc", 0.891, 0.8643, 0.433], ["Sc", 0.0212, 0.1021, 0.379], ["Ta", 0.4045, 0.1681, 0.6352], ["O", 0.5459, 0.0287, 0.6162], ["N", 0.6212, 0.5199, 0.6516], ["Sc", 0.4324, 0.3476, 0.906], ["Sc", 0.8533, 0.3405, 0.4454], ["O", 0.7613, 0.7132, 0.7299], ["O", 0.6331, 0.9617, 0.8341], ["O", 0.0184, 0.427, 0.3439], ["O", 0.3085, 0.9326, 0.408], ["Sc", 0.2606, 0.8016, 0.0706], ["O", 0.2123, 0.8796, 0.9141], ["Sc", 0.8442, 0.3146, 0.7826], ["Sc", 0.7974, 0.6344, 0.2708], ["O", 0.5636, 0.7703, 0.5932], ["O", 0.9925, 0.9783, 0.0617], ["N", 0.715, 0.7764, 0.377], ["Ta", 0.6648, 0.5902, 0.8088], ["O", 0.3239, 0.6655, 0.947], ["Ta", 0.5878, 0.3611, 0.5644], ["O", 0.1744, 0.1834, 0.317], ["Sc", 0.7288, 0.6642, 0.5472], ["N", 0.0402, 0.9813, 0.5212], ["O", 0.0289, 0.3097, 0.7842], ["Sc", 0.492, 0.6406, 0.0383], ["N", 0.4937, 0.2906, 0.7127], ["O", 0.345, 0.6698, 0.1845], ["N", 0.6611, 0.2567, 0.1165], ["O", 0.5921, 0.5439, 0.188], ["Sc", 0.8684, 0.0966, 0.1351], ["O", 0.945, 0.2463, 0.0342], ["O", 0.8194, 0.5305, 0.4385], ["N", 0.2401, 0.2644, 0.6181], ["Ta", 0.1117, 0.256, 0.9528], ["Sc", 0.1654, 0.3358, 0.4433], ["O", 0.4159, 0.681, 0.4124], ["Ta", 0.9939, 0.821, 0.1736], ["O", 0.5462, 0.7202, 0.8515], ["Sc", 0.573, 0.197, 0.3043], ["O", 0.1647, 0.7146, 0.4761], ["O", 0.3617, 0.0364, 0.7537], ["Sc", 0.7215, 0.0689, 0.7077], ["O", 0.4848, 0.4679, 0.4739], ["N", 0.9685, 0.7183, 0.3128], ["Sc", 0.4342, 0.6301, 0.5844], ["N", 0.8661, 0.4999, 0.1303], ["O", 0.8178, 0.4803, 0.845], ["O", 0.9963, 0.2329, 0.5092], ["O", 0.8967, 0.2292, 0.2785], ["N", 0.2424, 0.3608, 0.8796], ["O", 0.357, 0.956, 0.0932], ["Sc", 0.2178, 0.716, 0.7972], ["O", 0.9012, 0.8042, 0.8893], ["O", 0.0744, 0.7033, 0.0646], ["O", 0.5716, 0.7962, 0.0888], ["O", 0.4589, 0.1679, 0.9565], ["O", 0.2994, 0.54, 0.695], ["Sc", 0.2141, 0.5227, 0.9991], ["Sc", 0.4919, 0.8803, 0.7333], ["Sc", 0.3059, 0.0463, 0.9375], ["Sc", 0.033, 0.9462, 0.887], ["N", 0.7203, 0.0035, 0.0667], ["O", 0.6082, 0.0182, 0.3249], ["Sc", 0.611, 0.9139, 0.4802], ["Ta", 0.9703, 0.3728, 0.1819], ["O", 0.0865, 0.4653, 0.5739], ["Sc", 0.9016, 0.8463, 0.6975], ["O", 0.716, 0.2062, 0.8596], ["Sc", 0.4362, 0.5357, 0.3028], ["O", 0.4782, 0.2153, 0.4831], ["O", 0.0956, 0.5707, 0.8541], ["Sc", 0.0441, 0.124, 0.6593], ["Ta", 0.1816, 0.411, 0.7114], ["O", 0.6764, 0.3154, 0.4074], ["Sc", 0.2849, 0.3092, 0.1824], ["N", 0.9052, 0.0426, 0.7566], ["O", 0.7714, 0.9385, 0.5696], ["O", 0.1361, 0.1068, 0.8516], ["O", 0.3745, 0.4318, 0.0712], ["O", 0.0883, 0.8325, 0.7241], ["O", 0.2865, 0.4213, 0.3287], ["Sc", 0.7093, 0.8337, 0.9544], ["O", 0.1637, 0.8776, 0.2204], ["O", 0.913, 0.9758, 0.2816], ["O", 0.336, 0.7868, 0.6707], ["Sc", 0.2957, 0.037, 0.2513], ["Sc", 0.6692, 0.8802, 0.2116], ["Sc", 0.1906, 0.8723, 0.5648], ["N", 0.1218, 0.3897, 0.0968], ["O", 0.566, 0.477, 0.9263], ["Ta", 0.6297, 0.1395, 0.9952], ["O", 0.7303, 0.6393, 0.9746], ["O", 0.4113, 0.1822, 0.2329], ["Sc", 0.9228, 0.6239, 0.954]]}, "run_times": ["r²SCAN and HSE06 on the channel's crystal in our DFT code (8 atoms): 120 s on 16 vCPUs (Intel Xeon).", "melt and quench of the insulator on the channel with PET-MAD, 10 runs (230 atoms): 471 to 2,065 s each on 16 vCPUs (AMD EPYC, Intel Xeon).", "r²SCAN relaxation of the stack in our DFT code, 10 runs (230 atoms): 174 to 432 s each on 16 vCPUs (AMD EPYC, Intel Xeon).", "melt, quench and vibrations of the glass with PET-MAD, on its energy's gradient, 6 runs (102 atoms): 2,633 to 3,843 s each on 4 vCPUs (AMD EPYC).", "r²SCAN relaxation of the glass in our DFT code, 6 runs (102 atoms): 72 to 853 s each on 16 vCPUs (AMD EPYC, Intel Xeon).", "levels of the glass in our DFT code, once with HSE06 and twice with dielectric-dependent PBE0, 6 runs (102 atoms): 200 to 387 s each on 16 vCPUs (AMD EPYC, Intel Xeon)."]}